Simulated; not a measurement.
{"formula": "CsHoIn2Br6", "space_group": "R3", "property": "effective masses", "method": {"name": "r²SCAN+rVV10 without spin–orbit coupling or phonons, as the bare bands' conductivity masses, averaged over each edge's carriers at 300 K", "program": "Our DFT code and BoltzTraP2 26.3.1", "known_error": "We have no test with 4f electrons in the core, and in our tests against HSE06 with spin–orbit coupling, r²SCAN's mean masses were 8% off for the electrons of 12 semiconductors and 13% off for the holes of nine, which were mostly too light."}, "notes": ["A carrier's mass is the harmonic mean over directions.", "The distance to the next band is the least at one k-point, among the states within 0.1 eV of the edge.", "Spin–orbit coupling on its heavy atoms can change the masses markedly.", "Real 4f levels, which are left out, can lie within the gap, and then take the place of a band edge.", "Coordinates of k are in the reciprocal axes of the conventional cell.", "The remaining notes are on the crystal's structure and ground state.", "Ho is calculated as trivalent, with its 4f electrons held in the core, so their moment and levels are left out. Its PAW file is pslibrary's, regenerated with an added f projector that was set by agreement with VASP.", "The gap in r²SCAN+rVV10 is usually too narrow, but the 4f levels that are left out, above all Pr's and Tb's, can really lie inside a wide gap, and make the real one narrower still."], "caution": "The crystal's structure or ground state is in some doubt; see the notes after the results.", "values": {"electron_mass_mₑ": 1.1, "electron_masses_by_direction_mₑ": {"in the ab plane": 1.2, "along c": 0.93}, "electron_density_of_states_mass_mₑ": 3.3, "effective_density_of_conduction_states_at_300_K_per_cm3": 1.5e+20, "conduction_bottom_at": "near k = (0.56, −0.37, 0.85)", "distance_to_the_next_conduction_band_eV": 0.23, "hole_mass_mₑ": 2.2, "hole_masses_by_direction_mₑ": {"in the ab plane": 1.6, "along c": 6.2}, "hole_density_of_states_mass_mₑ": 2.0, "effective_density_of_valence_states_at_300_K_per_cm3": 7.4e+19, "valence_top_at": "Γ", "distance_to_the_next_valence_band_eV": 0.55}, "structure": {"cell": {"a": 8.325, "c": 18.851}, "sites": [["Cs", "3a", 0, 0, 0], ["Ho", "3a", 0, 0, 0.4623], ["In", "3a", 0, 0, 0.2435], ["In", "3a", 0, 0, 0.7706], ["Br", "9b", 0.0469, 0.3023, 0.5393], ["Br", "9b", 0.0407, 0.7655, 0.3654]], "relaxed_in": "r²SCAN+rVV10", "starting_structure": "a calculated one from the Alexandria database"}, "ground_state": {"method": "r²SCAN+rVV10", "program": "our DFT code", "energy_above_hull_meV_per_atom": 71, "magnetic_order_without_4f_moments": "none"}, "notes_on_the_results": {"notes": ["The remaining notes are on the crystal's structure and ground state.", "The crystal's relaxation moved far from the starting structure."]}, "run_times": {"this_property": ["Our DFT code, r²SCAN+rVV10 single point with band energies, 2 runs (10 atoms, 3×3×3 k-mesh): 7 s (bands at 1 k-point) and 9 s (bands at 30 k-points) on 4 vCPUs (AMD EPYC).", "Our DFT code, r²SCAN+rVV10 single point with band energies, 4 runs (10 atoms, 3×3×3 k-mesh): from 10 s (bands at 232 k-points) to 15 s (bands at 320 k-points) on 16 vCPUs (AMD EPYC), summing to 52 s.", "BoltzTraP2, band interpolation and Boltzmann transport (10 atoms, 5 bands, 475 irreducible k-points): 4 s on 4 vCPUs (AMD EPYC).", "Together these used 15 vCPU-minutes."]}}